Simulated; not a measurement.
{"formula": "CsAlP2S7", "space_group": "C2", "property": "relaxed structure and formation energy", "method": {"name": "r²SCAN+rVV10", "program": "dft"}, "notes": ["A learned potential took the relaxation's first steps, and DFT finished it. No distortion of lower symmetry was looked for, except any that an order of spins or orbitals brings, so the crystal may be unstable against one.", "The hull is built from a list of measured and predicted phases of these elements, in the same method. Most of those were relaxed by a learned potential and then loosely by DFT, which in a few left the potential's cell as it was.", "A label such as S1 counts that element's sites, in the structure's order.", "The formation energy is relative to bcc Cs, fcc Al, black P (measured enthalpies usually start from red P or else from white P, which lies higher) and orthorhombic S₈.", "Our list of phases has no other structure of this formula, so none was compared.", "The gap in r²SCAN+rVV10 is typically 20 to 30% too narrow, by our tests."], "structure": {"cell": {"a": 8.589, "b": 9.543, "c": 6.723, "beta": 97.31}, "sites": [["Cs", "2a", 0, 0, 0], ["Al", "2b", 0, 0.5884, 0.5], ["P", "4c", 0.2006, 0.239, 0.5737], ["S", "2b", 0, 0.1062, 0.5], ["S", "4c", 0.1389, 0.4125, 0.7166], ["S", "4c", 0.1596, 0.6158, 0.233], ["S", "4c", 0.1842, 0.7603, 0.6681]], "relaxed_in": "r²SCAN+rVV10", "before_relaxation": {"source": "a calculated one from the Open Quantum Materials Database", "space_group": "C2", "cell": {"a": 8.648, "b": 9.684, "c": 7.028, "beta": 96.93}, "sites": [["Cs", "2a", 0, 0, 0], ["Al", "2b", 0, 0.5871, 0.5], ["P", "4c", 0.2015, 0.239, 0.5695], ["S", "2b", 0, 0.1096, 0.5], ["S", "4c", 0.1437, 0.4134, 0.705], ["S", "4c", 0.1631, 0.6145, 0.2451], ["S", "4c", 0.1801, 0.7571, 0.662]]}}, "values": {"formation_energy_eV_per_atom": -0.786, "energy_above_hull_meV_per_atom": 0, "cohesive_energy_eV_per_atom": 3.8, "band_gap_eV": 2.94, "gap_is_direct": false, "least_direct_gap_eV": 2.96, "density_g_per_cm3": 2.71, "volume_Å3_per_atom": 24.84, "magnetic_order": "none", "dimensions_of_bonding": 3, "is_polar": true, "nearest_neighbours_Å": {"P–S": 2.02, "Al–S": 2.41, "Cs–S": 3.51}, "neighbours": {"Cs": "12 S at 3.51 to 4.15 Å [2 more S at 4.60 Å]", "Al": "6 S (2 at 2.41, 2 at 2.43 and 2 at 2.45 Å) [AlS₆ octahedron, angles 83 to 104°]", "P": "4 S (2 at 2.02, 1 at 2.03 and 1 at 2.15 Å)", "S1": "2 P at 2.15 Å (108° apart) and 2 Cs at 3.51 Å", "S2": "1 P at 2.02 Å, 1 Al at 2.43 Å (P–S–Al 115°) and 1 Cs at 3.53 Å", "S3": "1 P at 2.03 Å, 1 Al at 2.41 Å (P–S–Al 86°) and 2 Cs at 3.66 and 4.15 Å", "S4": "1 P at 2.02 Å, 1 Al at 2.45 Å (P–S–Al 85°) and 2 Cs at 3.69 and 4.12 Å"}, "shortest_distances_of_other_pairs_Å": {"Cs–P": 4.2}, "lowest_mixture_of_other_formulas": [{"formula": "AlPS4", "space_group": "P2_1/c", "share_of_atoms": 0.545, "formation_energy_eV_per_atom": -0.689, "structure_is_by_analogy": true}, {"formula": "Cs2P2S6", "space_group": "Immm", "share_of_atoms": 0.455, "formation_energy_eV_per_atom": -0.851, "structure_is_from": "the Materials Project"}], "energy_above_that_mixture_meV_per_atom": -23}, "notes_on_the_results": {"notes": ["Through its 6 S, Al shares edges with 2 P, and corners with 2 P. Through its 4 S, P shares an edge with 1 Al, and corners with 1 Al and 1 P (P–S–P 108°). That count leaves out Cs.", "The AlPS₄ in the mixture lies 23 meV per atom below a measured form, which is in space group P222 (COD 1528186).", "No moments survive from a start with parallel spins.", "The band gap is indirect, from Γ to a point near k = (0.22, 0.57, −0.23). The least direct gap lies at Γ. Here k is in the reciprocal axes of the conventional cell."], "on_the_method": {"known_error": "On compounds with a large volume per atom in our tests, it missed measured formation enthalpies by 0.06 eV per atom and volumes by 1.7% on average. Its competing phases and elements may have used any of our builds. Put on one zero, their energies agreed within 0.13 meV per atom in nine of ten, but about one magnetic run in fifty ended in another state."}}, "run_times": {"relaxation_and_ground_state": ["The learned potential PET-MAD, first guess at the structure, which DFT may not use (11 atoms): 13 s on 4 vCPUs (AMD EPYC).", "r²SCAN+rVV10 single point (11 atoms, 36 k-points, spin-polarised): 21 s on 4 vCPUs (Intel Xeon).", "r²SCAN+rVV10 single point (11 atoms, 150 k-points): 7 s on 16 vCPUs (AMD EPYC).", "r²SCAN+rVV10 relaxation (11 atoms, 36 k-points, 7 steps): 7 s on 16 vCPUs (AMD EPYC).", "r²SCAN+rVV10 single point with band energies (11 atoms, 36 k-points, bands at 84 k-points): 5 s on 16 vCPUs (AMD EPYC).", "r²SCAN+rVV10 single point with band energies, 2 runs (11 atoms, 36 k-points): 10 s (bands at 21 k-points) and 10 s (bands at 15 k-points) on 4 vCPUs (Intel Xeon).", "Together these used 8.7 vCPU-minutes."]}}